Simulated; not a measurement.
{"formula": "Pd6SbAs2", "space_group": "C2/m", "property": "electric field gradients and quadrupole couplings", "method": {"name": "r²SCAN", "program": "dft", "known_error": "In our tests on 74 crystals, 83 quadrupole couplings of various elements lay typically 10% from the measured ones, and within 25% four times in five, though small ones can be far off."}, "notes": ["The gradients are for atoms at rest. Vzz is the tensor's principal value of largest size. A coupling is the size of eQVzz/h, for the isotope's tabulated quadrupole moment Q (Stone, IAEA, INDC(NDS)-0833, 2021). A site's number counts its element's sites in the structure's order.", "Spin–orbit coupling is left out, which can move the gradients at and beside Sb. In our tests it moved some heavy elements' by next to nothing, and Bi's in Bi₂Se₃ by over half."], "caution": "Some of these results are doubtful; see the notes after them.", "structure": {"cell": {"a": 10.221, "b": 3.663, "c": 8.062, "beta": 101.75}, "sites": [["Pd", "4i", -0.0176, 0, 0.3266], ["Pd", "4i", 0.3207, 0, 0.7288], ["Pd", "4i", 0.3363, 0, 0.0887], ["Sb", "2a", 0, 0, 0], ["As", "4i", 0.3465, 0, 0.4191]], "relaxed_in": "r²SCAN", "starting_structure": "a calculated one from the Alexandria database"}, "values": {"sites": {"Pd1": {"Vzz_1e21_V_per_m2": null}, "Pd2": {"Vzz_1e21_V_per_m2": null}, "Pd3": {"Vzz_1e21_V_per_m2": null}, "Sb": {"Vzz_1e21_V_per_m2": -13.3, "asymmetry": 0.42, "isotope": "121Sb", "quadrupole_coupling_size_MHz": 175, "highest_NQR_line_MHz": 50.8}, "As": {"Vzz_1e21_V_per_m2": -5.67, "asymmetry": 0.9, "Vzz_axis": "towards a neighbouring Pd", "isotope": "75As", "quadrupole_coupling_size_MHz": 42.6, "highest_NQR_line_MHz": 24.0}}}, "ground_state": {"method": "r²SCAN", "program": "dft", "energy_above_hull_meV_per_atom": 101, "magnetic_order": "none"}, "notes_on_the_results": {"notes": ["In 10²¹ V/m², Vzz comes out as −2.35 (asymmetry 0.64) at Pd1, −4.29 (asymmetry 0.28) at Pd2 and +4.58 (asymmetry 0.76) at Pd3. That isn't given as a value, since it's what is left of large parts that cancel, on which our codes have disagreed.", "By Löwdin's projections, As's p orbital along the axis of Vzz holds 1.19 electrons, and the two across it 1.09 each on average. These counts move charge from anions to cations, so they compare only between sites with like neighbours, and to about 0.03 electron. In our tests an imbalance of under 0.2 electron followed the gradient poorly.", "At Sb, a coarser mesh of k-points may change the gradient by up to a quarter, or by 0.04 × 10²¹ V/m² where it is small.", "Where the asymmetry is near 1, Vzz's sign and axis say little.", "The remaining notes are on the crystal's structure and ground state.", "The crystal's relaxation moved far from the starting structure."]}, "run_times": {"this_property": ["r²SCAN single point with electric field gradients, 2 runs (9 atoms): 40 s (1,296 k-points) and 63 s (2,880 k-points) on 16 vCPUs (Intel Xeon).", "r²SCAN single point (9 atoms, 648 k-points): 24 s on 16 vCPUs (Intel Xeon).", "Together these used 34 vCPU-minutes."]}}